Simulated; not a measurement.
{"formula": "CaGdNi2P2", "space_group": "P6_3/mmc", "property": "magnetic ground state among collinear orders", "method": {"name": "r²SCAN", "program": "dft", "known_error": "On compounds whose moments are Gd's in our tests, it told rightly whether a magnet has a net moment or is an antiferromagnet in 74 of 88, and gave a net moment to 14 of the 68 antiferromagnets. Its competing phases and elements may have used any of our builds. Put on one zero, their energies agreed within 0.13 meV per atom in nine of ten, but about one magnetic run in fifty ended in another state."}, "notes": ["The moments are spins alone, and a site's is that within a sphere whose radius is about 0.4 of its atom's shortest bond.", "The polarisation is averaged over about 0.1 eV.", "r²SCAN can choose the wrong magnetic order in a metal."], "caution": "Some of these results are doubtful; see the notes after them.", "structure": {"cell": {"a": 3.869, "c": 16.201}, "sites": [["Ca", "2a", 0, 0, 0], ["Gd", "2b", 0, 0, 0.25], ["Ni", "4f", "1/3", "2/3", 0.1299], ["P", "4f", "1/3", "2/3", 0.6264]], "relaxed_in": "r²SCAN", "starting_structure": "a calculated one, made by putting other elements into a structure from the Materials Project or the Crystallography Open Database and relaxing it with the learned potential PET-OMat"}, "values": {"magnetic_order": "ferromagnetic", "kind_of_order_is_decided_in_this_method": false, "net_moment_μB_per_formula_unit": 7.04, "magnetisation_T": 0.78, "site_moments_μB": {"Gd": 7.04, "Ni": -0.06}, "spin_polarisation_at_fermi_level_percent": 28, "list_of_orders": [{"order": "spins opposed in none of the Gd–Gd pairs at 3.87 Å, none at 6.70 Å and all at 8.10 Å", "energy_meV_per_magnetic_atom": -0.1}, {"order": "parallel spins", "energy_meV_per_magnetic_atom": 0}, {"order": "spins opposed in none of the Gd–Gd pairs at 3.87 Å, none at 6.70 Å and half at 8.10 Å", "energy_meV_per_magnetic_atom": 0.0}, {"order": "spins opposed in 2/3 of the Gd–Gd pairs at 3.87 Å, 1/3 at 6.70 Å and all at 8.10 Å", "energy_meV_per_magnetic_atom": 0.8}]}, "ground_state": {"method": "r²SCAN", "program": "dft", "energy_above_hull_meV_per_atom": 0}, "notes_on_the_results": {"notes": ["By their coarse meshes of k-points, the list's energies can be several meV off.", "The magnetic order is undecided, since the lowest states are too close to rank with confidence. One of them has opposed spins and no net moment, and the values are for another.", "This is the lowest state found from seven collinear starts. The list's distances and energies, per Gd, are from rougher runs with fewer k-points, on the structure relaxed from parallel spins. With the full k-points, and relaxed only where that promised a gain, the best other state lies 0.6 meV per Gd higher. The list leaves out further states, from +2.7 up."]}}